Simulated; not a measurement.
{"formula": "Ca3Au2Si3", "space_group": "Cmcm", "property": "plasma frequency and Fermi velocity", "method": {"name": "r²SCAN", "program": "The DFT code and BoltzTraP2 26.3.1", "known_error": "In our tests on 28 metals, its plasma frequencies missed the measured ones by 13% in the median and were mostly too high, most of all in the magnets Fe and FeSn, at 1.7 and 2.6 times the measured."}, "notes": ["BoltzTraP2 interpolated the bands from 303 irreducible k-points. The sums over the Fermi surface are at 300 K, without spin–orbit coupling. The plasma frequency is Drude's, unscreened. All electrons are taken to have one mean free path λ, which isn't calculated. Correlations that make electrons heavier are left out."], "values": {"plasma_frequency_eV": 3.09, "rms_fermi_velocity_1e5_m_per_s": 4.96, "resistivity_times_mean_free_path_1e-16_ohm_m2": 27.0, "lowest_plasma_frequency_eV": 1.49, "highest_plasma_frequency_eV": 4.14, "resistivity_times_mean_free_path_along_best_axis_1e-16_ohm_m2": 17.0, "resistivity_times_mean_free_path_along_worst_axis_1e-16_ohm_m2": 96.3}, "structure": {"cell": {"a": 4.297, "b": 10.865, "c": 15.178}, "sites": [["Ca", "4c", 0, 0.0838, 0.25], ["Ca", "8f", 0, 0.365, 0.1014], ["Au", "8f", 0, 0.346, 0.6138], ["Si", "4c", 0, 0.7922, 0.25], ["Si", "8f", 0, 0.0814, 0.0482]], "relaxed_in": "r²SCAN", "starting_structure": "a calculated one from the Alexandria database"}, "ground_state": {"method": "r²SCAN", "program": "dft", "energy_above_hull_meV_per_atom": 39, "magnetic_order": "none"}, "notes_on_the_results": {"notes": ["The plasma frequency is 4.14 eV along a, 3.05 along b and 1.49 along c, with a root mean square of 3.09. On their own k-mesh, these sums have 0.33 states per eV and atom at the Fermi level.", "The resistivity times λ is 17.0 × 10⁻¹⁶ Ω m² along a, 23.9 along b and 96.3 along c, with a harmonic mean of 27.0."]}, "run_times": {"this_property": ["r²SCAN single point with band energies, 5 runs (16 atoms, 180 k-points): from 15 s (bands at 60 k-points) to 40 s (bands at 320 k-points) on 16 vCPUs (AMD EPYC), summing to 2.4 min.", "BoltzTraP2, band interpolation and Boltzmann transport, 3 runs (16 atoms): from 3 s (7 bands, 60 irreducible k-points) to 4 s (8 bands, 303 irreducible k-points) on 4 vCPUs (AMD EPYC), summing to 11 s.", "Together these used 39 vCPU-minutes."]}}